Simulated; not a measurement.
{"formula": "LiSrUBr6", "space_group": "P-31c", "property": "refractive index and optical absorption", "method": {"name": "r²SCAN+U by independent particles, moved to HSE06's gap, without excitons, local fields, phonons or spin–orbit coupling", "program": "dft", "known_error": "We have no test on magnets, and in our tests on 54 other crystals with direct gaps over 1.2 eV, it missed the refractive index measured below the gap by 3% on average."}, "notes": ["In a magnet one shift for all transitions is crude, and those within an ion's own shell, which colour many such crystals, are missing. With uranium, spin–orbit coupling could lower the edge by anything from almost nothing to about 1.2 eV, and no value from this spectrum is corrected for that. If p, d or f levels of uranium form a band edge, spin–orbit coupling mixes them, which can brighten a weak or forbidden transition, though not one that parity forbids. r²SCAN+U misplaces the f levels of uranium, so the transitions from or to them are unreliable.", "Spin–orbit coupling, which is left out, splits a partly filled f shell, and may change the gap and this spectrum markedly.", "The onsets share the error of HSE06's gap. We have no test on such magnets, and in our tests on four magnetic dioxides of actinides HSE06 missed the measured gap by 0.3 eV on average.", "The remaining notes are on the crystal's structure and ground state.", "The ground state's moments on uranium are the spins alone, without the orbital moments that spin–orbit coupling brings. The real moments on uranium, and their order, may be quite different, or they may vanish.", "In our tests on UO₂, CeO₂ and CeF₃, the gap in r²SCAN+U was about 1 to 3 eV too narrow (against the measured gaps in Chen and Kaltsoyannis, J. Phys. Chem. C 126, 11426, 2022; Lukens et al., Chemical Science, 2023; and Itoh et al., Journal of Luminescence, 2009).", "With spin–orbit coupling a gap in r²SCAN+U is usually too narrow, so it needn't be nearer the real one than the gap without.", "r²SCAN+U can choose the wrong magnetic order, or give one to a crystal that really has none."], "caution": "The crystal's structure or ground state is in some doubt; see the notes after the results.", "values": {"refractive_index_at_long_wavelengths": 1.81, "electronic_permittivity": 3.29, "refractive_index_at_589_nm": 1.86, "refractive_index_at_589_nm_by_polarisation": {"across c": 1.87, "along c": 1.85}, "birefringence_at_long_wavelengths": 0.017, "birefringence_at_589_nm": 0.018, "abbe_number": 21, "onset_of_direct_absorption_at_1_per_μm_eV": 3.25, "onset_above_band_gap_eV": 0.02, "onset_of_direct_absorption_at_10_per_μm_eV": 3.57, "direct_absorption_at_589_nm_per_μm": 0, "efficiency_of_an_ideal_solar_cell_0.5_μm_thick_by_direct_absorption_percent": 2.4}, "structure": {"cell": {"a": 7.22, "c": 13.425}, "sites": [["Li", "2c", "1/3", "2/3", 0.25], ["Sr", "2b", 0, 0, 0], ["U", "2d", "2/3", "1/3", 0.25], ["Br", "12i", 0.0159, 0.3582, 0.1294]], "relaxed_in": "r²SCAN+U (U = 1 eV on uranium)", "starting_structure": "a calculated one from the Alexandria database"}, "ground_state": {"method": "r²SCAN+U", "program": "dft", "energy_above_hull_meV_per_atom": 35, "magnetic_order": "ferromagnetic", "kind_of_order_is_decided_in_this_method": false}, "notes_on_the_results": {"notes": ["Every transition is moved up by 0.66 eV, which makes the least direct gap 3.24 eV, as in HSE06. That is also its band gap.", "The transition across r²SCAN+U's least direct gap, at M, is weak: its Kane energy 2|p|²/m is 0.13 eV, as a mean over polarisations (0.14 across c and 0.13 along c). Several states lie at each end, and the Kane energy is summed over those at one end. The first transition at that point whose mean Kane energy is 1 eV or more lies 3.01 eV higher.", "Up to 10 eV, the mean ε₂, smoothed by 0.1 eV, has peaks of 1.5 at 3.6 eV, 5.2 at 7.9 eV and 4.7 at 8.7 eV.", "The remaining notes are on the crystal's structure and ground state.", "The magnetic order is undecided, since the lowest states are too close to rank with confidence. The spins lie 7.2 Å or more apart and hardly couple, so they would be paramagnetic at all but the lowest temperatures.", "The gap depends on the order: in r²SCAN+U and on the same k-points, another state, with opposed spins and no net moment, has a gap that is 0.07 eV wider."]}, "run_times": {"this_property": ["HSE06 single point with band energies (18 atoms, 18 k-points, bands at 2 k-points, spin-polarised): 2.3 min on 16 vCPUs (AMD EPYC).", "HSE06 single point with band energies (18 atoms, 18 k-points, bands at 2 k-points, spin-polarised): 3.1 min on 32 vCPUs (Intel Xeon).", "PBEsol+U single point, 5 runs (18 atoms, 2×2×2 k-mesh, spin-polarised): 26 s to 7.5 min each on 4 vCPUs (Intel Xeon), summing to 19 min.", "PBEsol+U search for the lowest filling of the orbitals (18 atoms, 2×2×2 k-mesh, spin-polarised, light settings): 16 min on 4 vCPUs (Intel Xeon).", "r²SCAN+U single point with independent-particle optics, 2 runs (18 atoms, 75 k-points, spin-polarised): 50 s (1 k-point for the optics, 77 empty bands) and 12 min (138 empty bands, k·p interpolation between the k-points) on 16 vCPUs (Intel Xeon).", "Together these used 8.1 vCPU-hours."]}}